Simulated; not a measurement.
{"material": "amorphous Ge₁₀Sb₈Te₈₂", "nominal_atomic_percent": {"Ge": 10.0, "Sb": 8.0, "Te": 82.0}, "how_its_cells_were_made": "A learned potential (a NEP) cooled 6 melts of about 100 atoms (starting temperature 1200 K) at 0.7 K/ps, under 0.3 GPa, and another, PET-MAD, annealed them. VASP, in r²SCAN+rVV10 without spin, then relaxed each glass's atoms and volume at 0 K. The melts were cooled under a load, which was chosen to bring six trial glasses near their measured densities. So fast a quench leaves more disorder than a real glass has, and the composition may really crystallise or unmix.", "cell": "Number 6 of 6. One cell's values scatter about the glass's.", "atoms_in_the_cell": {"Ge": 10, "Sb": 8, "Te": 82}, "structure": {"method": "A learned potential's quench, last relaxed in r²SCAN+rVV10 by our DFT code.", "cubic_cell_side_angstrom": 15.282, "positions_angstrom": {"Ge": [[12.14, 10.15, 11.23], [12.83, 3.55, 0.68], [4.87, 6.56, 7.97], [0.64, 6.74, 15.02], [9.48, 5.6, 1.65], [5.84, 11.59, 2.85], [14.52, 9.85, 5.36], [12.64, 14.8, 0.08], [9.31, 13.65, 0.38], [9.26, 10.06, 1.69]], "Sb": [[5.41, 14.4, 9.43], [9.0, 0.56, 7.84], [14.55, 7.33, 8.86], [1.28, 4.35, 8.58], [8.06, 8.8, 9.55], [7.84, 7.22, 13.43], [2.1, 14.79, 3.3], [2.17, 10.95, 2.18]], "Te": [[15.01, 0.38, 11.94], [10.29, 4.03, 8.49], [9.81, 13.66, 2.96], [5.95, 8.95, 7.72], [8.75, 0.89, 14.87], [14.81, 9.98, 7.97], [11.16, 5.64, 3.73], [2.99, 2.79, 14.37], [6.06, 15.1, 2.34], [0.46, 8.48, 11.65], [5.73, 15.05, 5.67], [13.17, 6.29, 6.45], [11.33, 12.89, 14.21], [3.4, 11.94, 8.93], [10.55, 11.76, 10.0], [0.44, 3.92, 5.05], [5.08, 7.86, 13.39], [3.01, 13.46, 0.95], [4.17, 1.56, 3.37], [7.02, 13.03, 11.32], [1.58, 13.77, 10.38], [7.95, 3.51, 2.12], [1.55, 4.16, 2.45], [7.91, 1.62, 11.81], [5.13, 5.59, 10.36], [14.54, 11.32, 11.27], [11.08, 5.39, 14.9], [12.72, 3.65, 7.18], [14.5, 2.09, 9.77], [15.16, 14.06, 0.13], [13.06, 13.88, 10.87], [6.71, 1.84, 9.25], [13.57, 4.25, 11.27], [11.51, 2.79, 3.0], [11.14, 13.9, 6.3], [0.13, 13.43, 7.02], [15.03, 12.32, 4.5], [13.17, 10.76, 1.99], [4.59, 9.52, 1.68], [1.42, 9.87, 14.89], [3.07, 2.26, 11.62], [3.23, 9.71, 10.55], [3.15, 6.47, 2.35], [1.09, 8.4, 4.06], [13.5, 0.09, 6.6], [6.63, 4.58, 13.55], [9.3, 14.59, 11.03], [2.98, 9.64, 5.8], [2.37, 6.83, 7.38], [7.48, 13.47, 7.33], [10.22, 8.16, 7.7], [1.3, 1.55, 6.11], [8.02, 10.59, 4.06], [5.98, 0.3, 14.9], [11.05, 10.99, 7.05], [14.22, 11.1, 14.63], [12.22, 15.09, 2.69], [3.98, 12.09, 4.81], [8.64, 10.45, 13.07], [10.98, 3.32, 11.19], [11.86, 1.69, 14.2], [7.83, 7.66, 1.14], [9.06, 4.87, 5.49], [7.94, 6.04, 10.27], [2.14, 5.07, 11.12], [0.5, 3.94, 14.47], [5.73, 4.49, 0.87], [7.46, 11.69, 0.17], [4.74, 10.53, 12.76], [8.5, 7.71, 4.99], [0.13, 1.07, 1.89], [12.0, 9.48, 4.7], [14.42, 6.43, 2.01], [3.24, 2.38, 8.0], [12.33, 8.17, 1.27], [5.73, 6.89, 4.21], [11.11, 9.23, 13.55], [3.72, 14.61, 11.97], [7.8, 1.69, 5.43], [13.81, 7.18, 13.28], [5.76, 4.92, 6.09], [11.9, 7.72, 10.14]]}}, "density": {"method": "The volume that VASP's r²SCAN+rVV10 gave after the learned potential's quench.", "known_error": "It was about 4% under the measured density in 32 chalcogenide glasses and films.", "g_per_cm3": 5.66}, "thermal_conductivity": {"method": "Calculated by the harmonic theory of Allen and Feldman, in r²SCAN+rVV10 without spin, by our plane-wave PAW DFT code. That relaxed the cell's atoms again at its volume, to 0.003 eV/Å, and found its force constants by perturbation theory, at 300 eV and Γ. They were interpolated to 4×4×4 wavevectors. The long-ranged forces of the Born charges are left out in this cell, where the filled and empty levels at that k-point, which may be a defect's, lie within 0.5 eV, and the levels there are smeared by 0.05 eV. A mode's diffusivity sums its couplings to the others by the heat flux, and we gave that sum's delta function a Gaussian's standard deviation of 0.25 meV, which is four spacings of the lower half of the modes. The modes have Bose–Einstein statistics, and the structure is frozen at every temperature. Anharmonicity, the long free paths of sound waves, any electrons' heat and a film's interfaces are left out.", "known_error": "It usually reads low, and it failed its check on changes. For about 35 chalcogenide glasses and films at room temperature, it gave a median of about 0.75 of the measured value, and 0.6 to 1.15 for eight in ten. Most bulk selenides read about 0.7, as did Ge₂Sb₂Te₅, the best-measured film, while one laboratory's films and two Te-rich glasses mostly read high. It followed the changes among bulk Ge–Ga–Se glasses, but among like tellurides it did worse than assuming none. Other temperatures are unchecked, and many such glasses soften or crystallise below 600 K.", "at_300_k_w_per_m_k": 0.143, "along_x_y_and_z_at_300_k_w_per_m_k": [0.15, 0.144, 0.136], "by_temperature_w_per_m_k": {"100 K": 0.136, "150 K": 0.14, "200 K": 0.142, "250 K": 0.143, "300 K": 0.143, "400 K": 0.143, "500 K": 0.144, "600 K": 0.144}}, "run_times": ["r²SCAN+rVV10 relaxation, perturbation theory and Allen–Feldman sums in our DFT code (100 atoms): 3,276 s on 16 vCPUs (AMD EPYC)."]}